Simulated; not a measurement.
{"formula": "Ti2RhSi2", "space_group": "C2/m", "property": "orbital make-up of the electronic states", "method": {"name": "r²SCAN, with Löwdin's projections of the states", "program": "our DFT code", "known_error": "In our tests on 61 crystals, our DFT code and VASP agreed within 0.05 eV on a centre and 1 point on a share nine times in ten, but another choice of orbitals often changes a share by 10 to 60% of itself, and typically moves a centre by 0.1 eV, or by 0.3 for an early metal's d and 0.7 for a metal's p."}, "notes": ["Our DFT code projects the states on free atoms' orbitals, made orthogonal by Löwdin's method, and our own script averages over energy, so counts and shares are approximate.", "A shell's centre is the mean energy of the middle 80% of its filled states, over all its element's atoms, and its marks are the means around their 10% and 90% points. Its count includes its share of the bonds, so a formally empty shell has one too.", "Energies are from the Fermi level, and states are counted down to −12 eV, or −17 for Ti 3d and Si 3p. A shell may have gaps between its marks, so its centre is a mean and needn't be a level. Weight in a distant band can pull a mark far out, and the centre too.", "Densities of states are of both spins, and are converged to about 5%, except beside narrow peaks and in dips. Those at the Fermi level are averaged over about 0.1 eV, so beside a steep edge they take in its tail.", "The rest of the states lies in shells that aren't named, such as most elements' outer s, or in no orbital, as between the atoms. Most metals' empty p shells aren't projected on, so their neighbours' counts and shares take in part of that weight."], "values": {"filled_shells": {"Ti 3d": {"electrons_per_atom": 2.9, "centre_eV": -1.84, "lower_mark_eV": -5.3, "upper_mark_eV": -0.3}, "Rh 4d": {"electrons_per_atom": 8.4, "centre_eV": -3.61, "lower_mark_eV": -5.8, "upper_mark_eV": -1.4}, "Si 3p": {"electrons_per_atom": 3.0, "centre_eV": -3.82, "lower_mark_eV": -7.0, "upper_mark_eV": -1.3}}, "states_at_the_fermi_level_per_eV_per_atom": 0.67, "mean_states_per_eV_per_atom_in_ranges_from_the_fermi_level": {"−1.5 to 0 eV": 0.63, "−0.3 to 0 eV": 0.6, "0 to 0.3 eV": 0.66, "0 to 1.5 eV": 0.76}, "shares_at_the_fermi_level_percent": {"Ti 3d": 71, "Rh 4d": 14, "Si 3p": 9, "the rest": 6}, "states_at_the_fermi_level_per_eV_per_atom_of_its_element": {"Ti 3d": 1.18, "Rh 4d": 0.46, "Si 3p": 0.15}}, "structure": {"cell": {"a": 9.734, "b": 3.823, "c": 8.998, "beta": 117.92}, "sites": [["Ti", "4i", 0.0077, 0, 0.1793], ["Ti", "4i", 0.1827, 0, 0.5981], ["Rh", "4i", 0.2819, 0, 0.134], ["Si", "4i", 0.3657, 0, 0.9228], ["Si", "4i", 0.4715, 0, 0.6169]], "relaxed_in": "r²SCAN", "starting_structure": "a calculated one from the Alexandria database"}, "ground_state": {"method": "r²SCAN", "program": "our DFT code", "energy_above_hull_meV_per_atom": 59, "magnetic_order": "none"}, "notes_on_the_results": {"notes": ["Within 1.5 eV of the Fermi level the density of states, per eV and atom and averaged over about 0.1 eV, is highest (1.22) at the upper end of that range. Within 1.5 eV of the Fermi level it is lowest (0.42) at +0.35 eV.", "The remaining notes are on the crystal's structure and ground state.", "Another structure of this formula, one from Alexandria in space group P4/mbm, lies 57 meV per atom below the crystal."]}, "run_times": {"this_property": ["Our DFT code, r²SCAN single point with density of states (10 atoms, 10×10×10 k-mesh, 19×19×19 k-mesh for the density of states): 2.3 min on 16 vCPUs (Intel Xeon)."]}}